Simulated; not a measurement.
{"formula": "CdSiAsP", "space_group": "I2_12_12_1", "property": "lattice thermal conductivity", "of": {"temperature_K": 300}, "method": {"name": "the phonons' Boltzmann equation with three-phonon, four-phonon and isotope scattering, and wave-like tunnelling between branches, on forces from r²SCAN", "program": "The DFT code, phono3py 4.13 and FourPhonon 1.3, with our own scripts for the force constants", "known_error": "In our test of r²SCAN near 300 K on 44 crystals that are bonded in three dimensions, it lay typically 13% above single crystals' measured values and 50% above polycrystals', and one in ten was off by a factor of 2."}, "notes": ["As and P are ordered here on sites with like surroundings, over which a real sample may mix them at random. The conductivity is the ordered model's. Scattering by disorder is left out, so the disordered alloy's may be several times lower, above all where it mixes unlike masses.", "The conductivity is a mean over directions, for the perfect lattice as it is at 0 K, whether or not that survives to this temperature.", "The force constants were fitted to the forces in 178 randomly displaced supercells, with Born charges found by perturbation theory with r²SCAN.", "The strongest bonds set the cubic forces' share, which says little of a loosely held atom.", "The carriers' medians are weighted by the heat that each mode carries, and that of the free path needn't be the product of the other two. These medians follow whichever modes still carry the heat, so more scattering can raise them.", "Branches are counted from the lowest at each wavevector.", "The phonons' mesh has 1,210 wavevectors, and a listed mode's share of the heat is that of all its equivalent wavevectors together. The modes nearest Γ also stand for the longer waves that the mesh misses, so their shares, and those of the lowest frequencies, depend on the mesh.", "Tunnelling between branches is in the conductivity, and is left out of the shares of the heat and of the medians.", "The grains' walls are taken to scatter every phonon. The values by axis within one grain have the bulk crystal's tunnelling.", "Wavevectors q are in the reciprocal axes of the conventional cell.", "The remaining notes are on the crystal's structure and ground state.", "The gap in r²SCAN is typically 20 to 30% too narrow, by our tests."], "values": {"conductivity_W_per_m_K": 8.8, "conductivity_by_axis_W_per_m_K": {"a": 9.2, "b": 8.8, "c": 8.4}, "isotopically_pure_conductivity_W_per_m_K": 8.9, "conductivity_in_100_nm_grains_W_per_m_K": 3.0, "conductivity_by_axis_within_one_100_nm_grain_W_per_m_K": {"a": 3.3, "b": 3.1, "c": 2.5}, "frequency_below_which_heat_is_carried_in_100_nm_grains_cm-1": {"50%": 51, "90%": 172}, "percent_of_heat_by_the_lowest_three_branches_in_100_nm_grains": 60, "lattice_thermal_diffusivity_mm2_per_s": 5.4, "isochoric_heat_capacity_MJ_per_m3_K": 1.62, "heat_carriers": {"median_free_path_nm": 310, "median_speed_km_per_s": 2.5, "median_lifetime_ps": 93, "percent_of_heat_capacity_that_carries_half_the_heat": 0.26}, "frequency_below_which_heat_is_carried_cm-1": {"50%": 31, "90%": 77}, "percent_of_heat_by_frequency_cm-1": {"0 to 20": 22, "20 to 40": 43, "40 to 60": 19, "60 to 80": 6, "80 to 100": 2, "100 to 120": 1, "120 to 140": 1, "over 140": 5}, "percent_of_heat_by_branch": {"1": 33, "2": 30, "3": 22, "4": 2, "5": 4, "6": 2, "7 to 24": 7}, "modes_that_carry_the_most_heat": [{"branch": 3, "at": "q = (0, 1/11, 0)", "equivalent_wavevectors": 2, "frequency_cm-1": 26, "speed_km_per_s": 4.9, "lifetime_ps": 250, "percent_of_heat": 4.3}, {"branch": 1, "at": "q = (1/11, 1/11, 0)", "equivalent_wavevectors": 4, "frequency_cm-1": 19, "speed_km_per_s": 2.4, "lifetime_ps": 550, "percent_of_heat": 4.3}, {"branch": 3, "at": "q = (1/11, 0, 0)", "equivalent_wavevectors": 2, "frequency_cm-1": 26, "speed_km_per_s": 4.8, "lifetime_ps": 220, "percent_of_heat": 3.9}, {"branch": 2, "at": "q = (1/11, 0, 0)", "equivalent_wavevectors": 2, "frequency_cm-1": 17, "speed_km_per_s": 3.1, "lifetime_ps": 530, "percent_of_heat": 3.8}, {"branch": 3, "at": "q = (0, 0, 1/5)", "equivalent_wavevectors": 2, "frequency_cm-1": 28, "speed_km_per_s": 4.3, "lifetime_ps": 210, "percent_of_heat": 3.6}, {"branch": 2, "at": "q = (1/11, 1/11, 1/5)", "equivalent_wavevectors": 8, "frequency_cm-1": 26, "speed_km_per_s": 2.5, "lifetime_ps": 200, "percent_of_heat": 3.2}, {"branch": 2, "at": "q = (0, 0, 1/5)", "equivalent_wavevectors": 2, "frequency_cm-1": 21, "speed_km_per_s": 3.1, "lifetime_ps": 360, "percent_of_heat": 3.1}, {"branch": 2, "at": "q = (0, 1/11, 0)", "equivalent_wavevectors": 2, "frequency_cm-1": 17, "speed_km_per_s": 3.2, "lifetime_ps": 400, "percent_of_heat": 2.9}], "heat_capacity_weighted_anharmonic_linewidth_percent_of_frequency": 1.0, "cubic_forces_at_classical_thermal_displacements_percent_of_harmonic": 17, "four_phonon_percent_of_heat_carrying_phonons_scattering": 11, "tunnelling_percent_of_conductivity": 1}, "structure": {"cell": {"a": 5.766, "b": 5.846, "c": 10.705}, "sites": [["Cd", "4c", 0, 0.25, 0.1173], ["Si", "4c", 0, 0.25, 0.6208], ["As", "4a", 0.2884, 0, 0.25], ["P", "4b", 0.25, 0.5485, 0]], "relaxed_in": "r²SCAN", "starting_structure": "a calculated one, made by putting other elements into a structure from the Materials Project or the Crystallography Open Database and relaxing it with the learned potential PET-OMat"}, "ground_state": {"method": "r²SCAN", "program": "dft", "energy_above_hull_meV_per_atom": 6, "magnetic_order": "none"}, "notes_on_the_results": {"notes": ["The conductivity would be 13% higher without four-phonon scattering, and unchanged in the relaxation-time approximation.", "Our own correction for the longest sound waves, which phono3py's mesh samples poorly, gives 20% of the conductivity.", "By the fitted force constants, the lowest optical mode at Γ is 58 cm⁻¹, with 72% of its kinetic energy on Cd and 18% on As; and the lowest mode of the waves that double the cell, at the zone-boundary point q = (0, 0, 1), is 47 cm⁻¹, with 69% of its kinetic energy on Cd and 31% on As.", "A separate calculation of its harmonic spectrum, by frozen waves, found no imaginary mode at its own wavevectors."]}, "run_times": {"this_property": ["Drawing of randomly displaced supercells: 1 s on 4 vCPUs (AMD EPYC).", "r²SCAN single point, 64 runs: from 9 s (40 atoms, 9 k-points) to 20 s (40 atoms, 16 k-points) on 16 vCPUs (AMD EPYC), summing to 13 min.", "r²SCAN single point, 118 runs: from 9 s (24 atoms, 9 k-points) to 42 s (32 atoms, 12 k-points) on 4 vCPUs (AMD EPYC), summing to 40 min.", "r²SCAN DFPT permittivity and Born charges with their ground state (8 atoms, 128 k-points, further k-points of its own for the field's response): 25 s on 16 vCPUs (AMD EPYC).", "phono3py and FourPhonon, phonon Boltzmann transport with three-phonon scattering and randomly sampled four-phonon processes, after a fit of force constants to given forces (8 atoms, 1,210 three-phonon q-points): 3.0 min on 16 vCPUs (AMD EPYC).", "Together these used 7.1 vCPU-hours."]}}